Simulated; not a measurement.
{"formula": "HgF", "space_group": "I4/mmm", "property": "relaxed structure and ground state", "method": {"name": "r²SCAN", "program": "ABINIT 10.8.3", "in_general": "The crystal is relaxed with density functional theory in ABINIT, a plane-wave PAW code, using r²SCAN, a meta-GGA functional, with spin. DFT starts from a learned potential's guess (PET-MAD or PET-OMat) where that lies near the starting structure, and from the starting structure too where the guess goes far. A few collinear magnetic orders are tried wherever a moment survives, and the relaxation keeps the starting symmetry unless such an order lowers it. All this is at 0 K, for perfectly ordered crystals, without zero-point energy, spin–orbit coupling, a Hubbard U or long-range dispersion forces. ABINIT's PAW files are the JTH set, which was made with PBE.", "caveats": ["With this program's PAW files, the formation energies of some oxides, nitrides and fluorides lay 0.04 to 0.07 eV per atom from another program's in tests."]}, "values": {"volume_Å3_per_atom": 18.46, "density_g_per_cm3": 9.87, "formation_energy_eV_per_atom": -1.342, "band_gap_eV": 1.71, "least_direct_gap_eV": 2.81, "magnetic_order": "none"}, "structure": {"cell": {"a": 3.66, "c": 11.027}, "sites": [["Hg", "4e", 0, 0, 0.1154], ["F", "4e", 0, 0, 0.3112]], "relaxed_in": "r²SCAN", "starting_structure": "a measured one from the Crystallography Open Database", "before_relaxation": {"space_group": "I4/mmm", "cell": {"a": 3.66, "c": 10.9}, "sites": [["Hg", "4e", 0, 0, 0.111], ["F", "4e", 0, 0, 0.323]]}}, "measured": ["Measured at an unlisted temperature: a = 3.660 Å and c = 10.900 Å (Wyckoff, Crystal Structures, volume 1, 1963; COD 9008977). The relaxed volume is 1.2% larger. In the measured cell, the relaxed fractional coordinates put every atom within 0.13 Å of its measured place."], "notes_on_the_results": {"notes": ["Relaxed HgF: space group I4/mmm, 4 atoms in the primitive cell, 18.46 Å³ per atom, 9.87 g/cm³", "Neighbours: Hg has 5 F (1 at 2.16 and 4 at 2.71 Å) and 1 Hg at 2.55 Å. F has 5 Hg (1 at 2.16 and 4 at 2.71 Å).", "The strongest bonds, judged by their lengths, form separate Hg₂F₂ groups, and the shortest contact between those is Hg–F at 2.71 Å.", "Formation energy: −1.342 eV per atom, from solid Hg (space group R-3m) and F₂ molecules.", "Magnetism: no moments survive from a start with parallel spins.", "Band gap (r²SCAN): 1.71 eV, indirect, from the zone-boundary point k = (0.5, 0.5, 0.5) to the zone-boundary point k = (0, 0, 1). The least direct gap is 2.81 eV, at the zone-boundary point k = (0, 0, 1). Here k is in the reciprocal axes of the conventional cell."]}, "run_times": {"this_calculation": ["ABINIT, r²SCAN single point (4 atoms, 75 k-points, spin-polarised, light settings): 89 s on 16 vCPUs (AMD EPYC).", "The learned potential PET-OMat, finite-difference Hessian to precondition DFT's relaxation, 2 runs (4 atoms): 10 s each on 4 vCPUs (Intel Xeon).", "ABINIT, r²SCAN relaxation, 2 runs (4 atoms): 3.3 min (75 k-points, 4 steps) and 5.5 min (256 k-points, 3 steps) on 16 vCPUs (AMD EPYC).", "ABINIT, r²SCAN single point with band energies (4 atoms, 147 k-points, bands at 100 k-points): 1.8 min on 16 vCPUs (AMD EPYC).", "Together these used 3.2 vCPU-hours."]}}